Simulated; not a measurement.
{"formula": "Zr3(AsO4)4(O2)2", "space_group": "P-1", "property": "surface energy and band edges", "of": {"face": "(0 0 1)", "terminations": ["O, with O at 0.23 Å and Zr at 0.58 Å beneath it as cut", "O, with O at 0.29 Å and O at 1.09 Å beneath it as cut"]}, "method": {"name": "r²SCAN on a slab", "program": "dft"}, "notes": ["The cut breaks 4.0 Zr–O (2.00 to 2.01 Å) bonds per nm², for the two new faces together.", "The slab's two sides differ, so its energy and stress are their means, and any pair of numbers is in the order of the terminations.", "The slab is bare and stoichiometric. A learned potential (PET-OMat) chose its cut.", "The remaining notes are on the crystal's structure and ground state.", "Where the moments lie on non-metals, the gap in r²SCAN can be far narrower than a hybrid functional's.", "r²SCAN can choose the wrong magnetic order, or give one to a crystal that really has none."], "caution": "Some of these results are doubtful; see the notes after them.", "structure": {"cell": {"a": 5.564, "b": 8.879, "c": 9.444, "alpha": 111.51, "beta": 90.56, "gamma": 90.64}, "sites": [["Zr", "1a", 0, 0, 0], ["Zr", "2i", 0.2748, 0.7251, 0.4235], ["As", "2i", 0.2065, 0.3115, 0.3444], ["As", "2i", 0.2393, 0.1339, 0.7073], ["O", "2i", 0.0236, 0.2626, 0.704], ["O", "2i", 0.0712, 0.6738, 0.5866], ["O", "2i", 0.182, 0.0812, 0.8601], ["O", "2i", 0.1955, 0.1546, 0.1732], ["O", "2i", 0.2363, 0.9674, 0.5506], ["O", "2i", 0.2647, 0.6471, 0.9335], ["O", "2i", 0.2856, 0.79, 0.96], ["O", "2i", 0.2869, 0.4754, 0.3074], ["O", "2i", 0.4101, 0.2716, 0.4557], ["O", "2i", 0.4905, 0.7742, 0.2637]], "relaxed_in": "r²SCAN", "starting_structure": "a calculated one from the Alexandria database", "slab": {"atoms": 81, "thickness_A": 26.4, "surface_cell": {"a": 5.56, "b": 8.88, "gamma": 90.6}}}, "values": {"mean_surface_energy_J_per_m2": null, "ionisation_energy_eV": null, "electron_affinity_eV": null}, "ground_state": {"method": "r²SCAN", "program": "dft", "energy_above_hull_meV_per_atom": 74, "magnetic_order": "antiferromagnetic"}, "notes_on_the_results": {"notes": ["As cut, the slab has an electric field inside, from a polar cut or from charge that passes between its sides, and it wasn't relaxed. Another termination of this face needn't have one. Such a field tilts a slab's levels, and makes its energy depend on its thickness. So its figures are unreliable, and none is given as a value."], "on_the_method": {"known_error": "None applies, since it gives no value."}}, "run_times": {"this_property": ["The learned potential PET-OMat, first guess at the structure, which DFT may not use (27 atoms): 17 s on 4 vCPUs (AMD EPYC).", "The learned potential PET-OMat, screening and relaxations of candidate slabs, 4 runs: from 2.5 min (at most 96 atoms, 1 face) to 11 min (at most 96 atoms, 13 faces) on 16 vCPUs, summing to 26 min.", "r²SCAN relaxation in a fixed cell, 9 runs (spin-polarised, cell with vacuum): from 2.7 min (54 atoms, 6 k-points, 13 steps) to 28 min (135 atoms, 9 k-points, 11 steps) on 16 vCPUs, summing to 1.9 h.", "r²SCAN single point, 20 runs (spin-polarised): from 27 s (27 atoms, 90 k-points) to 46 min (81 atoms, 70 k-points, cell with vacuum) on 16 vCPUs, summing to 2.2 h.", "r²SCAN single point with band energies, 5 runs (spin-polarised): from 10 s (27 atoms, 16 k-points, bands at 1 k-point) to 19 min (135 atoms, 9 k-points, bands at 14 k-points, cell with vacuum) on 16 vCPUs, summing to 41 min.", "HSE06 single point, 5 runs (spin-polarised): from 55 s (27 atoms, 16 k-points) to 13 min (81 atoms, 4 k-points, cell with vacuum) on 16 vCPUs, summing to 41 min.", "Together these used 94 vCPU-hours.", "These runs were for 5 cuts of its faces together."]}}